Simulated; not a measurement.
{"formula": "Ca3RuC4", "space_group": "C2/m", "property": "relaxed structure and formation energy", "method": {"name": "r²SCAN", "program": "dft", "known_error": "On alloys and other crystals with few anions or none in our tests, it missed measured formation enthalpies by 0.05 eV per atom and volumes by 1.5% on average. Its competing phases and elements may have used any of our builds. Put on one zero, their energies agreed within 0.13 meV per atom in nine of ten, but about one magnetic run in fifty ended in another state."}, "notes": ["A learned potential took the relaxation's first steps, and DFT finished it. No distortion of lower symmetry was looked for, except any that an order of spins or orbitals brings, so the crystal may be unstable against one.", "The hull is built from a list of measured and predicted phases of these elements, in the same method. Most of those were relaxed by a learned potential and then loosely by DFT, which in a few left the potential's cell as it was.", "In our tests the cohesive energies of 22 transition metals missed by 0.4 eV per atom on average, and a compound carries its elements' errors in proportion.", "A label such as Ca1 counts that element's sites, in the structure's order.", "Our list of phases has no other structure of this formula, so none was compared."], "caution": "Some of these results are doubtful; see the notes after them.", "structure": {"cell": {"a": 15.507, "b": 3.565, "c": 4.746, "beta": 104.17}, "sites": [["Ca", "2a", 0, 0, 0], ["Ca", "4i", 0.1685, 0, 0.7143], ["Ru", "2d", 0, 0.5, 0.5], ["C", "4i", 0.338, 0, 0.8326], ["C", "4i", 0.3968, 0, 0.6825]], "relaxed_in": "r²SCAN", "before_relaxation": {"source": "a calculated one from the Open Quantum Materials Database", "space_group": "C2/m", "cell": {"a": 15.454, "b": 3.569, "c": 4.8, "beta": 104.81}, "sites": [["Ca", "2a", 0, 0, 0], ["Ca", "4i", 0.1685, 0, 0.7152], ["Ru", "2d", 0, 0.5, 0.5], ["C", "4i", 0.339, 0, 0.8386], ["C", "4i", 0.3964, 0, 0.6832]]}}, "values": {"formation_energy_eV_per_atom": -0.168, "energy_above_hull_meV_per_atom": 65, "cohesive_energy_eV_per_atom": 5.54, "band_gap_eV": 0.0, "states_at_fermi_level_per_eV_per_atom": 0.05, "unenhanced_sommerfeld_coefficient_mJ_per_K2_per_mol_of_atoms": 0.11, "density_g_per_cm3": 3.52, "volume_Å3_per_atom": 15.9, "magnetic_order": "none", "dimensions_of_bonding": 3, "is_polar": false, "nearest_neighbours_Å": {"C–C": 1.29, "Ru–C": 2.0, "Ca–C": 2.55}, "neighbours": {"Ca1": "8 C (4 at 2.61 and 4 at 3.02 Å) and 4 Ru at 2.97 Å", "Ca2": "5 C (1 at 2.55, 2 at 2.61 and 2 at 2.81 Å) [2 more C at 3.13 Å]", "Ru": "2 C at 2.00 Å (180° apart)", "C1": "1 C at 1.29 Å and 5 Ca (1 at 2.55, 2 at 2.81 and 2 at 3.02 Å)", "C2": "1 C at 1.29 Å, 1 Ru at 2.00 Å (C–C–Ru 172°) and 4 Ca at 2.61 Å"}, "shortest_distances_of_other_pairs_Å": {"Ca–Ca": 3.23, "Ru–Ru": 3.56}, "lowest_mixture_of_other_formulas": [{"formula": "Ca2C3", "space_group": "C2/m", "share_of_atoms": 0.833, "formation_energy_eV_per_atom": -0.28, "structure_is_from": "our own calculations"}, {"formula": "Ru", "share_of_atoms": 0.125}, {"formula": "Ca", "share_of_atoms": 0.042}], "energy_above_that_mixture_meV_per_atom": 65}, "notes_on_the_results": {"notes": ["The states at the Fermi level are averaged over about 0.1 eV. Its bands overlap so little that this average may be what gives it most of them, so they and the Sommerfeld coefficient are only rough.", "Through its 8 C, Ca1 shares faces with 2 Ca, edges with 4 Ca, and corners with 12 Ca. Through its 5 C, Ca2 shares edges with 6 Ca, and corners with 6 Ca (Ca–C–Ca 111 to 163°). That count leaves out Ru.", "The formation energy is relative to fcc Ca, hcp Ru and graphite.", "The relaxed crystal is itself among the listed phases, one from OQMD.", "No moments survive from a start with parallel spins.", "It has no gap, as the valence and conduction bands overlap, by at least 0.15 eV.", "Its bands, in r²SCAN, touch or overlap only slightly, and that functional can close a real gap."]}, "run_times": {"relaxation_and_ground_state": ["The learned potential PET-MAD, first guess at the structure, which DFT may not use (8 atoms): 13 s on 4 vCPUs (AMD EPYC).", "r²SCAN single point, 3 runs (8 atoms): from 10 s (280 k-points, light settings) to 19 s (280 k-points, spin-polarised, light settings) on 4 vCPUs (AMD EPYC), summing to 41 s.", "r²SCAN single point (8 atoms, 825 k-points): 11 s on 16 vCPUs (AMD EPYC).", "r²SCAN relaxation (8 atoms, 336 k-points, 8 steps): 18 s on 16 vCPUs (AMD EPYC).", "r²SCAN single point with band energies, 2 runs (8 atoms, 405 k-points): 11 s (bands at 528 k-points) and 18 s (bands at 1,707 k-points) on 16 vCPUs (AMD EPYC).", "r²SCAN single point with band energies (8 atoms, 405 k-points, bands at 13 k-points): 24 s on 4 vCPUs (AMD EPYC).", "Together these used 21 vCPU-minutes."]}}